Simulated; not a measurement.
{"formula": "Sr3Cu2Ag4", "space_group": "C2/m", "property": "optical response and colour of a metal", "method": {"name": "r²SCAN", "program": "dft", "known_error": "In our tests on 21 metals, its reflectance near 633 nm missed the measured one by 4 percentage points in the median, but by 19 to 28 in copper, TiN and AuAl₂, and in an earlier test by 38 in VN."}, "notes": ["The spectrum is that of independent particles, without local fields or spin–orbit coupling. The free electrons' damping isn't calculated, but taken as 0.1 eV. The transitions between bands are smeared by 0.1 eV, and their lifetimes, which would smooth peaks and dips, are left out.", "A reflectance is a flat surface's at normal incidence, and the colour is that of its mirror reflection in daylight. They and ε are means over polarisations. The film is free-standing and has that mean ε, and the sunlight is AM1.5G. The sphere is far smaller than the wavelength, and a value for a range is a mean over photon energy.", "r²SCAN puts the filled d bands of Cu and Ag too high, so any transitions from them begin too low, in a true metal by some tenths of an eV.", "The lowest plasmon is taken as the first energy at which ε₁ rises through zero with an ε₂ under 2, or under 5 if that zero is sharp. The strongest peak of energy loss can lie far higher."], "structure": {"cell": {"a": 11.509, "b": 4.565, "c": 8.985, "beta": 106.36}, "sites": [["Sr", "2a", 0, 0, 0], ["Sr", "4i", 0.3321, 0, 0.3371], ["Cu", "4i", 0.3921, 0, 0.7212], ["Ag", "4i", 0.0558, 0, 0.3811], ["Ag", "4i", 0.2816, 0, 0.9345]], "relaxed_in": "r²SCAN", "starting_structure": "a calculated one from the Alexandria database"}, "values": {"unscreened_plasma_energy_of_free_electrons_eV": 4.96, "least_unscreened_plasma_energy_over_polarisations_eV": 4.02, "polarisation_of_plasmon_and_onset": "in the direction in which the crystal conducts best", "lowest_plasmon_eV": 7.22, "interband_onset_eV": null, "reflectance_percent": {"450 nm": 58, "550 nm": 63, "633 nm": 58, "650 nm": 58}, "permittivity_at_633_nm": {"ε1": -6.8, "ε2": 13}, "interband_ε2": {"0.5 eV": 43, "0.75 eV": 18, "1 eV": 8.1, "1.25 eV": 13, "1.5 eV": 17, "2 eV": 12, "3 eV": 4.9, "5 eV": 2.2}, "plasmonic_quality_−ε1/ε2_at_633_nm": 0.54, "colour_CIELAB": {"L*": 83, "a*": -4, "b*": 4, "C*": 6}, "sunlight_absorbed_by_an_opaque_piece_percent": 37, "daylight_through_a_10_nm_film_percent": 38, "width_of_hyperbolic_range_eV": 0.0, "absorption_of_a_small_sphere_in_water_um2_per_um3": {"400 to 700 nm": 30, "700 to 1350 nm": 9.3}, "mean_interband_ε2_from_800_to_2500_nm": 18}, "ground_state": {"method": "r²SCAN", "program": "dft", "energy_above_hull_meV_per_atom": 46, "magnetic_order": "none"}, "notes_on_the_results": {"notes": ["The free electrons' plasma energy is 4.96 eV (5.4 at 29° from c, 5.4 along b and 4.0 at 46° from a). The plasmon is given for light polarised in the direction in which the crystal conducts best. That polarisation's ε₁ first rises through zero at 5.05 eV, but with an ε₂ of 2.0 that is too damped to count as a plasmon. With such a loss a zero counts only if its width is under a fifth of its energy, and this one's width is 2.10 eV. The lowest zero that is sharp, or has little loss, is the plasmon at 7.22 eV.", "Up to 8 eV, the mean ε₂ of the transitions between bands has local peaks of 19 at 1.4 eV and 2.9 at 5.5 eV. For light polarised in the direction in which the crystal conducts best, the ε₂ of the transitions between bands is already over 1 at 0.3 eV, the lowest energy that is looked at, so no onset is given. A clear window, in which it stays under 1 just above the plasmon, is looked for only where the plasmon lies under 5 eV.", "At 633 nm, by axis, ε is −13 + 14i at 28° from c, −12 + 15i along b and 3.6 + 9.8i at 44° from a. Depending on the polarisation, the reflectance runs from 37 to 70%, a contrast of 33 points.", "Between 0.5 and 5 eV, a small sphere of it in water absorbs with its most prominent peak at 4.24 eV, where its cross-section for each volume is 122 μm² per μm³ and ε is −2.2 + 2.5i for the polarisation that absorbs most. The sphere's plasmon needs ε₁ near −3.5 and a small ε₂.", "From 5.30 eV to 6.83 eV, ε₁ is negative for one polarisation and positive for another, and that is the widest of several such stretches. But to count as hyperbolic it has to be larger in size than ε₂ in both, and no such range is 0.05 eV wide. Within that stretch it comes nearest at 5.48 eV, where ε is −0.43 + 2.8i along b and 0.47 + 3.1i at 39° from a."]}, "run_times": {"this_property": ["r²SCAN single point with independent-particle optics (9 atoms, 288 k-points, 144-point k-mesh for the optics, 152 bands, k·p interpolation between the k-points): 3.2 min on 4 vCPUs (Intel Xeon)."]}}